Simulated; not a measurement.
{"formula": "Zr6FeZn2", "space_group": "P-62m", "property": "surface energy and work function", "of": {"face": "(1 0 -1 0)", "termination": "Zr, with Zn at 0.44 Å beneath it as cut"}, "method": {"name": "r²SCAN on a slab", "program": "dft", "known_error": "In our r²SCAN tests on four faces of Fe and Ni, work functions were 0.25 to 1.0 eV too low, and Fe's mean surface energy matched measurement; other magnets' are untested."}, "notes": ["The slab was started in the crystal's magnetic order, and no other was tried at the face.", "The surface stress is rough: in our test on one face of a metal, it went from 0.8 to 1.9 N/m with the mesh and the thickness.", "The moments are sizes, for each element's outermost atoms, however deep those lie. Each is within a sphere whose radius is about 0.4 of its atom's shortest bond, so a change in that bond at the face changes the value by that alone.", "The cut breaks 23.1 Zr–Zn (2.93 to 3.02 Å) and 15.4 Zr–Zr (3.23 Å) bonds per nm², for the two new faces together.", "The slab is bare and stoichiometric. A learned potential (PET-OMat) chose its cut and starting positions, from which r²SCAN relaxed it. A reconstruction may have been missed, and no other thickness was tried.", "The remaining notes are on the crystal's structure and ground state.", "r²SCAN puts the magnetic metals Cr, Fe and Co too low in energy beside many of their compounds, so one that has been made can seem unstable, most of all where that element is among its competing phases.", "r²SCAN can give a metal moments that are too large, or that the real one lacks, and can choose the wrong order."], "caution": "The crystal's structure or ground state is in some doubt; see the notes after the results.", "values": {"surface_energy_J_per_m2": 1.6, "work_function_eV": 3.73, "tensile_surface_stress_averaged_over_directions_N_per_m": 0.6, "outer_atoms_move_out_from_slab_middle_A": {"Zr": -0.17}, "moment_within_spheres_of_topmost_atoms_μB": {"Fe": 1.25}, "their_moment_within_spheres_in_the_crystal_μB": {"Fe": 1.25}}, "structure": {"cell": {"a": 7.903, "c": 3.286}, "sites": [["Zr", "3f", 0.3974, 0, 0], ["Zr", "3g", 0.7497, 0, 0.5], ["Fe", "1a", 0, 0, 0], ["Zn", "2d", "1/3", "2/3", 0.5]], "relaxed_in": "r²SCAN", "starting_structure": "a calculated one from the Alexandria database", "slab": {"atoms": 18, "thickness_A": 13.7, "surface_cell": {"a": 3.29, "b": 7.9, "gamma": 90.0}}}, "ground_state": {"method": "r²SCAN", "program": "dft", "energy_above_hull_meV_per_atom": 52, "magnetic_order": "ferromagnetic", "kind_of_order_is_decided_in_this_method": false}, "notes_on_the_results": {"notes": ["The remaining notes are on the crystal's structure and ground state.", "The magnetic order is undecided, since the lowest states are too close to rank with confidence."]}, "run_times": {"this_property": ["The learned potential PET-OMat, first guess at the structure, which DFT may not use (9 atoms): 11 s on 4 vCPUs (AMD EPYC).", "The learned potential PET-OMat, screening and relaxations of candidate slabs, 3 runs (at most 96 atoms): from 37 s (1 face) to 1.9 min (8 faces) on 16 vCPUs, summing to 3.2 min.", "r²SCAN relaxation in a fixed cell, 3 runs (spin-polarised, cell with vacuum): from 2.5 min (18 atoms, 55 k-points, 7 steps) to 6.6 min (36 atoms, 25 k-points, 6 steps) on 16 vCPUs (Intel Xeon), summing to 12 min.", "r²SCAN single point, 6 runs (spin-polarised): from 16 s (9 atoms, 980 k-points) to 6.2 min (27 atoms, 68 k-points, cell with vacuum) on 16 vCPUs, summing to 13 min.", "Together these used 7.6 vCPU-hours.", "These runs were for 3 cuts of its faces together."]}}